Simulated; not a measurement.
{"formula": "C18H20N4O8", "space_group": "P-1", "property": "electric field gradients and quadrupole couplings", "method": {"name": "r²SCAN+rVV10", "program": "dft", "known_error": "In our tests on 74 crystals, 83 quadrupole couplings of various elements lay typically 10% from the measured ones, and within 25% four times in five, though small ones can be far off."}, "notes": ["The gradients are for atoms at rest. Vzz is the tensor's principal value of largest size. A coupling is the size of eQVzz/h, for the isotope's tabulated quadrupole moment Q (Stone, IAEA, INDC(NDS)-0833, 2021). A site's number counts its element's sites in the structure's order.", "Our tests had no ²H, and no ¹⁴N in a molecule. Where water or a CH₃, NH₃ or NH₄ group turns, a measured coupling is an average, and can be far smaller.", "The remaining notes are on the crystal's structure and ground state.", "In a crystal of molecules, the gap in r²SCAN+rVV10 was typically 35 to 45% narrower than by G₀W₀ in our tests."], "caution": "Some of these results are doubtful; see the notes after them.", "structure": {"cell": {"a": 6.817, "b": 7.168, "c": 9.855, "alpha": 92.35, "beta": 92.33, "gamma": 112.33}, "sites": [["C", "2i", -0.0239, 0.2596, 0.0071], ["C", "2i", 0.0683, 0.1153, 0.7601], ["C", "2i", 0.1354, 0.8893, 0.221], ["C", "2i", 0.1149, 0.6307, 0.6092], ["C", "2i", 0.1794, 0.8153, 0.0977], ["C", "2i", 0.203, 0.5006, 0.5275], ["C", "2i", 0.1771, 0.2619, 0.9858], ["C", "2i", 0.2268, 0.1926, 0.8633], ["C", "2i", 0.3084, 0.9608, 0.3315], ["H", "2i", -0.0574, 0.3136, 0.1039], ["H", "2i", 0.0334, 0.5485, 0.6953], ["H", "2i", 0.1058, 0.0622, 0.6638], ["H", "2i", 0.1889, 0.1561, 0.4231], ["H", "2i", 0.2414, 0.7729, 0.6465], ["H", "2i", 0.3368, 0.8185, 0.0836], ["H", "2i", 0.2899, 0.5816, 0.443], ["H", "2i", 0.3087, 0.4556, 0.5929], ["H", "2i", 0.385, 0.1995, 0.8467], ["H", "2i", 0.402, 0.122, 0.5115], ["O", "2i", 0.0332, 0.3193, 0.4739], ["O", "2i", 0.2993, 0.4144, 0.2004], ["O", "2i", 0.4505, 0.8919, 0.3317], ["O", "2i", 0.4899, 0.6822, 0.9159], ["N", "2i", 0.3016, 0.0954, 0.4265], ["N", "2i", 0.3401, 0.3372, 0.0977]], "relaxed_in": "r²SCAN+rVV10", "starting_structure": "a measured one from the Crystallography Open Database"}, "values": {"sites": {"C1": {"Vzz_1e21_V_per_m2": 3.31, "asymmetry": 0.25}, "C2": {"Vzz_1e21_V_per_m2": 3.04, "asymmetry": 0.06}, "C3": {"Vzz_1e21_V_per_m2": 2.94, "asymmetry": 0.35}, "C4": {"Vzz_1e21_V_per_m2": 3.97, "asymmetry": 0.19}, "C5": {"Vzz_1e21_V_per_m2": 3.36, "asymmetry": 0.15}, "C6": {"Vzz_1e21_V_per_m2": 4.0, "asymmetry": 0.19}, "C7": {"Vzz_1e21_V_per_m2": -3.18, "asymmetry": 0.61}, "C8": {"Vzz_1e21_V_per_m2": 3.45, "asymmetry": 0.3}, "C9": {"Vzz_1e21_V_per_m2": 3.57, "asymmetry": 0.26}, "H1": {"Vzz_1e21_V_per_m2": 2.9, "asymmetry": 0.04, "isotope": "2H", "quadrupole_coupling_size_MHz": 0.2, "highest_NQR_line_MHz": 0.152}, "H2": {"Vzz_1e21_V_per_m2": 2.61, "asymmetry": 0.05, "isotope": "2H", "quadrupole_coupling_size_MHz": 0.18, "highest_NQR_line_MHz": 0.138}, "H3": {"Vzz_1e21_V_per_m2": 2.85, "asymmetry": 0.06, "isotope": "2H", "quadrupole_coupling_size_MHz": 0.197, "highest_NQR_line_MHz": 0.151}, "H4": {"Vzz_1e21_V_per_m2": 3.2, "asymmetry": 0.19, "isotope": "2H", "quadrupole_coupling_size_MHz": 0.221, "highest_NQR_line_MHz": 0.176}, "H5": {"Vzz_1e21_V_per_m2": 2.64, "asymmetry": 0.07, "isotope": "2H", "quadrupole_coupling_size_MHz": 0.182, "highest_NQR_line_MHz": 0.14}, "H6": {"Vzz_1e21_V_per_m2": 2.9, "asymmetry": 0.04, "isotope": "2H", "quadrupole_coupling_size_MHz": 0.2, "highest_NQR_line_MHz": 0.152}, "H7": {"Vzz_1e21_V_per_m2": 2.56, "asymmetry": 0.07, "isotope": "2H", "quadrupole_coupling_size_MHz": 0.177, "highest_NQR_line_MHz": 0.136}, "H8": {"Vzz_1e21_V_per_m2": 2.67, "asymmetry": 0.08, "isotope": "2H", "quadrupole_coupling_size_MHz": 0.185, "highest_NQR_line_MHz": 0.142}, "H9": {"Vzz_1e21_V_per_m2": 2.83, "asymmetry": 0.03, "isotope": "2H", "quadrupole_coupling_size_MHz": 0.195, "highest_NQR_line_MHz": 0.148}, "H10": {"Vzz_1e21_V_per_m2": 2.97, "asymmetry": 0.18, "isotope": "2H", "quadrupole_coupling_size_MHz": 0.205, "highest_NQR_line_MHz": 0.163}, "O1": {"Vzz_1e21_V_per_m2": -18.6, "asymmetry": 0.84, "isotope": "17O", "quadrupole_coupling_size_MHz": 11.5, "highest_NQR_line_MHz": 3.12}, "O2": {"Vzz_1e21_V_per_m2": -22.6, "asymmetry": 0.61, "isotope": "17O", "quadrupole_coupling_size_MHz": 14.0, "highest_NQR_line_MHz": 3.94}, "O3": {"Vzz_1e21_V_per_m2": -14.1, "asymmetry": 0.44, "isotope": "17O", "quadrupole_coupling_size_MHz": 8.74, "highest_NQR_line_MHz": 2.53}, "O4": {"Vzz_1e21_V_per_m2": -22.2, "asymmetry": 0.68, "isotope": "17O", "quadrupole_coupling_size_MHz": 13.7, "highest_NQR_line_MHz": 3.83}, "N1": {"Vzz_1e21_V_per_m2": -5.96, "asymmetry": 0.33, "Vzz_axis": "at 87° to the line to its nearest atom, an H", "isotope": "14N", "quadrupole_coupling_size_MHz": 2.95, "highest_NQR_line_MHz": 2.46}, "N2": {"Vzz_1e21_V_per_m2": -2.49, "asymmetry": 0.04, "Vzz_axis": "at 61° to its shortest bond (to O)", "isotope": "14N", "quadrupole_coupling_size_MHz": 1.23, "highest_NQR_line_MHz": 0.934}}}, "ground_state": {"method": "r²SCAN+rVV10", "program": "dft", "energy_above_hull_meV_per_atom": 334, "magnetic_order": "none"}, "notes_on_the_results": {"notes": ["By Löwdin's projections, N1's p orbital along the axis of Vzz holds 1.62 electrons, and the two across it 1.30 each on average; N2's p orbital along the axis of Vzz holds 1.13 electrons, and the two across it 1.06 each on average. These counts move charge from anions to cations, so they compare only between sites with like neighbours, and to about 0.03 electron. In our tests such counts followed large changes of a gradient, but not always those of about 10%.", "Where the asymmetry is near 1, Vzz's sign and axis say little.", "The remaining notes are on the crystal's structure and ground state.", "The crystal's relaxation moved far from the starting structure.", "Its volume ends 6% smaller than in the measured structure from which it began. The calculation leaves out thermal and zero-point expansion."]}, "run_times": {"this_property": ["r²SCAN+rVV10 single point with electric field gradients (50 atoms, 100 k-points): 22 s on 16 vCPUs (AMD EPYC).", "r²SCAN+rVV10 single point (50 atoms, 100 k-points): 35 s on 16 vCPUs (AMD EPYC).", "Together these used 15 vCPU-minutes."]}}